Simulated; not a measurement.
{"formula": "CsNdP4O12", "space_group": "P2_1/c", "property": "electric field gradients and quadrupole couplings", "method": {"name": "r²SCAN", "program": "our DFT code", "known_error": "In our tests on 74 crystals, 83 quadrupole couplings of various elements lay typically 10% from the measured ones, and within 25% four times in five, though small ones can be far off."}, "notes": ["The gradients are for atoms at rest. Vzz is the tensor's principal value of largest size. A coupling is the size of eQVzz/h, for the isotope's tabulated quadrupole moment Q (Stone, IAEA, INDC(NDS)-0833, 2021). A site's number counts its element's sites in the structure's order.", "Any hyperfine field from the 4f moments of Nd is left out.", "The remaining notes are on the crystal's structure and ground state.", "Nd is calculated as trivalent, with its 4f electrons held in the core, so their moment and levels are left out. Its PAW file is pslibrary's, regenerated with an added f projector that was set by agreement with VASP.", "The gap in r²SCAN is usually too narrow, but the 4f levels that are left out, above all Pr's and Tb's, can really lie inside a wide gap, and make the real one narrower still."], "structure": {"cell": {"a": 10.494, "b": 9.077, "c": 13.041, "beta": 124.07}, "sites": [["Cs", "4e", 0.2259, 0.0644, 0.0406], ["Nd", "4e", 0.317, 0.7264, 0.8184], ["P", "4e", 0.0317, 0.0294, 0.2848], ["P", "4e", 0.1992, 0.6029, 0.0254], ["P", "4e", 0.3246, 0.1751, 0.3642], ["P", "4e", 0.3846, 0.0945, 0.741], ["O", "4e", 0.0443, 0.5401, 0.9038], ["O", "4e", 0.0754, 0.5809, 0.7246], ["O", "4e", 0.123, 0.5975, 0.2943], ["O", "4e", 0.1609, 0.7055, 0.0936], ["O", "4e", 0.1596, 0.1579, 0.3451], ["O", "4e", 0.2649, 0.0505, 0.5993], ["O", "4e", 0.2767, 0.2063, 0.756], ["O", "4e", 0.3002, 0.6577, 0.9873], ["O", "4e", 0.3693, 0.0364, 0.3315], ["O", "4e", 0.4224, 0.5356, 0.3227], ["O", "4e", 0.4275, 0.2453, 0.4872], ["O", "4e", 0.4868, 0.6794, 0.7473]], "relaxed_in": "r²SCAN", "starting_structure": "a measured one from the Crystallography Open Database"}, "values": {"sites": {"Cs": {"Vzz_1e21_V_per_m2": -7.08, "asymmetry": 0.19, "isotope": "133Cs", "quadrupole_coupling_size_MHz": 0.587, "highest_NQR_line_MHz": 0.125}, "Nd": {"Vzz_1e21_V_per_m2": null}, "P1": {"Vzz_1e21_V_per_m2": -7.31, "asymmetry": 0.56}, "P2": {"Vzz_1e21_V_per_m2": -7.54, "asymmetry": 0.57}, "P3": {"Vzz_1e21_V_per_m2": -7.95, "asymmetry": 0.4}, "P4": {"Vzz_1e21_V_per_m2": -7.58, "asymmetry": 0.37}, "O1": {"Vzz_1e21_V_per_m2": 13.2, "asymmetry": 0.48, "Vzz_axis": "at 25° to its shortest bond (to P)", "isotope": "17O", "quadrupole_coupling_size_MHz": 8.2, "highest_NQR_line_MHz": 2.36}, "O2": {"Vzz_1e21_V_per_m2": 8.24, "asymmetry": 0.17, "Vzz_axis": "towards a neighbouring P", "isotope": "17O", "quadrupole_coupling_size_MHz": 5.1, "highest_NQR_line_MHz": 1.52}, "O3": {"Vzz_1e21_V_per_m2": 8.73, "asymmetry": 0.01, "Vzz_axis": "towards a neighbouring P", "isotope": "17O", "quadrupole_coupling_size_MHz": 5.4, "highest_NQR_line_MHz": 1.62}, "O4": {"Vzz_1e21_V_per_m2": 8.4, "asymmetry": 0.37, "Vzz_axis": "towards a neighbouring P", "isotope": "17O", "quadrupole_coupling_size_MHz": 5.2, "highest_NQR_line_MHz": 1.52}, "O5": {"Vzz_1e21_V_per_m2": 13.5, "asymmetry": 0.33, "Vzz_axis": "at 23° to its shortest bond (to P)", "isotope": "17O", "quadrupole_coupling_size_MHz": 8.37, "highest_NQR_line_MHz": 2.46}, "O6": {"Vzz_1e21_V_per_m2": 13.8, "asymmetry": 0.41, "Vzz_axis": "at 24° to its shortest bond (to P)", "isotope": "17O", "quadrupole_coupling_size_MHz": 8.57, "highest_NQR_line_MHz": 2.49}, "O7": {"Vzz_1e21_V_per_m2": 13.3, "asymmetry": 0.52, "Vzz_axis": "at 25° to its shortest bond (to P)", "isotope": "17O", "quadrupole_coupling_size_MHz": 8.23, "highest_NQR_line_MHz": 2.36}, "O8": {"Vzz_1e21_V_per_m2": 8.42, "asymmetry": 0.04, "Vzz_axis": "towards a neighbouring P", "isotope": "17O", "quadrupole_coupling_size_MHz": 5.21, "highest_NQR_line_MHz": 1.56}, "O9": {"Vzz_1e21_V_per_m2": 8.44, "asymmetry": 0.13, "Vzz_axis": "towards a neighbouring P", "isotope": "17O", "quadrupole_coupling_size_MHz": 5.23, "highest_NQR_line_MHz": 1.56}, "O10": {"Vzz_1e21_V_per_m2": 8.19, "asymmetry": 0.16, "Vzz_axis": "towards a neighbouring P", "isotope": "17O", "quadrupole_coupling_size_MHz": 5.07, "highest_NQR_line_MHz": 1.51}, "O11": {"Vzz_1e21_V_per_m2": 8.53, "asymmetry": 0.05, "Vzz_axis": "towards a neighbouring P", "isotope": "17O", "quadrupole_coupling_size_MHz": 5.28, "highest_NQR_line_MHz": 1.58}, "O12": {"Vzz_1e21_V_per_m2": 8.6, "asymmetry": 0.08, "Vzz_axis": "towards a neighbouring P", "isotope": "17O", "quadrupole_coupling_size_MHz": 5.32, "highest_NQR_line_MHz": 1.6}}}, "ground_state": {"method": "r²SCAN", "program": "our DFT code", "energy_above_hull_meV_per_atom": 0, "magnetic_order_without_4f_moments": "none"}, "notes_on_the_results": {"notes": ["In 10²¹ V/m², Vzz comes out as +11.2 (asymmetry 0.70) at Nd. That isn't given as a value, since the 4f electrons are frozen as a round shell, which leaves out their own gradient.", "By Löwdin's projections, O5's p orbital along the axis of Vzz holds 1.48 electrons, and the two across it 1.80 each on average; O6's p orbital along the axis of Vzz holds 1.48 electrons, and the two across it 1.81 each on average; O7's p orbital along the axis of Vzz holds 1.48 electrons, and the two across it 1.80 each on average. These counts move charge from anions to cations, so they compare only between sites with like neighbours, and to about 0.03 electron. In our tests such counts followed large changes of a gradient, but not always those of about 10%."]}, "run_times": {"this_property": ["Our DFT code, r²SCAN single point with electric field gradients (72 atoms, 36 k-points): 54 s on 16 vCPUs (Intel Xeon).", "Our DFT code, r²SCAN single point (72 atoms, 36 k-points): 77 s on 16 vCPUs (Intel Xeon).", "Together these used 35 vCPU-minutes."]}}